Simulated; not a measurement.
{"formula": "La2Ir3AuSb4", "space_group": "P-4m2", "property": "optical response and colour of a metal", "method": {"name": "r²SCAN", "program": "dft", "known_error": "In our tests on 21 metals, its reflectance near 633 nm missed the measured one by 4 percentage points in the median, but by 19 to 28 in copper, TiN and AuAl₂, and in an earlier test by 38 in VN."}, "notes": ["The spectrum is that of independent particles, without local fields or spin–orbit coupling. The free electrons' damping isn't calculated, but taken as 0.1 eV. The transitions between bands are smeared by 0.1 eV, and their lifetimes, which would smooth peaks and dips, are left out.", "A reflectance is a flat surface's at normal incidence, and the colour is that of its mirror reflection in daylight. They and ε are means over polarisations. The film is free-standing and has that mean ε, and the sunlight is AM1.5G. The sphere is far smaller than the wavelength, and a value for a range is a mean over photon energy.", "r²SCAN misplaces the f levels of La, so the transitions from or to them are unreliable.", "The lowest plasmon is taken as the first energy at which ε₁ rises through zero with an ε₂ under 2, or under 5 if that zero is sharp. The strongest peak of energy loss can lie far higher. Over 8 eV ε₁ often grazes zero, so the plasmon can be many eV wide, and another zero could have counted. Its energy hasn't been tested against measurement."], "values": {"unscreened_plasma_energy_of_free_electrons_eV": 3.85, "least_unscreened_plasma_energy_over_polarisations_eV": 2.59, "polarisation_of_plasmon_and_onset": "across c", "lowest_plasmon_eV": 15.39, "interband_onset_eV": null, "reflectance_percent": {"450 nm": 43, "550 nm": 42, "633 nm": 42, "650 nm": 42}, "permittivity_at_633_nm": {"ε1": 3.4, "ε2": 12}, "interband_ε2": {"0.5 eV": 49, "0.75 eV": 28, "1 eV": 21, "1.25 eV": 18, "1.5 eV": 15, "2 eV": 12, "3 eV": 12, "5 eV": 8.6}, "colour_CIELAB": {"L*": 71, "a*": -1, "b*": -1, "C*": 2}, "sunlight_absorbed_by_an_opaque_piece_percent": 49, "daylight_through_a_10_nm_film_percent": 33, "width_of_hyperbolic_range_eV": 0.0, "absorption_of_a_small_sphere_in_water_um2_per_um3": {"400 to 700 nm": 15, "700 to 1350 nm": 8.1}, "mean_interband_ε2_from_800_to_2500_nm": 24}, "structure": {"cell": {"a": 4.659, "c": 10.386}, "sites": [["La", "2g", 0, 0.5, 0.2478], ["Ir", "1a", 0, 0, 0], ["Ir", "2g", 0, 0.5, 0.6153], ["Au", "1b", 0.5, 0.5, 0], ["Sb", "1c", 0.5, 0.5, 0.5], ["Sb", "1d", 0, 0, 0.5], ["Sb", "2g", 0, 0.5, 0.8643]], "relaxed_in": "r²SCAN", "starting_structure": "a calculated one from the Alexandria database"}, "ground_state": {"method": "r²SCAN", "program": "dft", "energy_above_hull_meV_per_atom": 60, "magnetic_order": "none"}, "notes_on_the_results": {"notes": ["The free electrons' plasma energy is 3.85 eV (4.3 across c and 2.6 along c). The plasmon is given for light polarised across c, where the crystal conducts best. That polarisation's ε₁ first rises through zero at 1.63 eV, but with an ε₂ of 13 that is too damped to count as a plasmon. The lowest zero that is sharp, or has little loss, is the plasmon at 15.39 eV.", "For light polarised across c, the ε₂ of the transitions between bands is already over 1 at 0.3 eV, the lowest energy that is looked at, so no onset is given. A clear window, in which it stays under 1 just above the plasmon, is looked for only where the plasmon lies under 5 eV.", "At 633 nm, depending on the polarisation, it reflects 41% across c and 43% along c, a contrast of 3 points by the unrounded values.", "The absorption of a small sphere of it in water has no strong, clear peak between 0.5 and 5 eV, but rises to 50 μm² per μm³ by 5 eV. The sphere's plasmon needs ε₁ near −3.5 and a small ε₂.", "From 4.50 eV to 4.79 eV, ε₁ is negative for one polarisation and positive for another, and that is the widest of several such stretches. But to count as hyperbolic it has to be larger in size than ε₂ in both, and no such range is 0.05 eV wide. Within that stretch it comes nearest at 4.64 eV, where ε is 1.5 + 8.4i across c and −0.51 + 8.9i along c."]}, "run_times": {"this_property": ["r²SCAN single point with independent-particle optics (10 atoms, 294 k-points, 147-point k-mesh for the optics, 181 bands, k·p interpolation between the k-points): 1.8 min on 4 vCPUs (AMD EPYC)."]}}